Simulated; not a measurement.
{"formula": "Hf2ZrC3", "space_group": "P-3m1", "property": "electric field gradients and quadrupole couplings", "method": {"name": "r²SCAN", "program": "dft", "known_error": "In our tests on 74 crystals, 83 quadrupole couplings of various elements lay typically 10% from the measured ones, and within 25% four times in five, though small ones can be far off."}, "notes": ["The gradients are for atoms at rest. Vzz is the tensor's principal value of largest size. A coupling is the size of eQVzz/h, for the isotope's tabulated quadrupole moment Q (Stone, IAEA, INDC(NDS)-0833, 2021). A site's number counts its element's sites in the structure's order.", "Spin–orbit coupling is left out, which can move the gradients at and beside Hf. In our tests it moved some heavy elements' by next to nothing, and Bi's in Bi₂Se₃ by over half."], "caution": "Some of these results are doubtful; see the notes after them.", "structure": {"cell": {"a": 3.298, "c": 8.08}, "sites": [["Hf", "2d", "1/3", "2/3", 0.3346], ["Zr", "1a", 0, 0, 0], ["C", "1b", 0, 0, 0.5], ["C", "2d", "1/3", "2/3", 0.8301]], "relaxed_in": "r²SCAN", "starting_structure": "a calculated one from the Open Quantum Materials Database"}, "values": {"sites": {"Hf": {"Vzz_1e21_V_per_m2": 0.2, "asymmetry": 0.0, "Vzz_axis": "along c", "isotope": "177Hf", "quadrupole_coupling_size_MHz": 16.6, "highest_NQR_line_MHz": 3.56}, "Zr": {"Vzz_1e21_V_per_m2": -0.2, "asymmetry": 0.0, "isotope": "91Zr", "quadrupole_coupling_size_MHz": 0.861, "highest_NQR_line_MHz": 0.258}, "C1": {"Vzz_1e21_V_per_m2": 0.01}, "C2": {"Vzz_1e21_V_per_m2": -0.01}}}, "ground_state": {"method": "r²SCAN", "program": "dft", "energy_above_hull_meV_per_atom": 3, "magnetic_order": "none"}, "notes_on_the_results": {"notes": ["At Hf, a coarser mesh of k-points changes the gradient by 17%.", "At Zr, C1 and C2, a coarser mesh of k-points may change the gradient by up to a quarter, or by 0.04 × 10²¹ V/m² where it is small.", "At C1 the asymmetry comes out as 0.00. Only Vzz is given as a value, and it shows only that the gradient is near zero, since in a metal so small a one may be mostly the k-mesh's noise.", "At C2 the asymmetry comes out as 0.00. Only Vzz is given as a value, and it shows only that the gradient is near zero, since in a metal so small a one may be mostly the k-mesh's noise."]}, "run_times": {"this_property": ["r²SCAN single point with electric field gradients (6 atoms, 6,250 k-points): 9 s on 16 vCPUs (AMD EPYC).", "r²SCAN single point with electric field gradients (6 atoms, 2,888 k-points): 20 s on 4 vCPUs (AMD EPYC).", "Together these used 3.7 vCPU-minutes."]}}